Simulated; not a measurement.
{"formula": "Sn2P2S6", "space_group": "Pc", "property": "relaxed structure and ground state", "method": {"name": "revPBE", "program": "dft", "in_general": "The crystal is relaxed with density functional theory in a plane-wave PAW code, using revPBE, a GGA functional, with spin. DFT starts from a learned potential's guess (PET-MAD or PET-OMat) where that lies near the starting structure, and from the starting structure too where the guess goes far. A few collinear magnetic orders are tried wherever a moment survives, and the relaxation keeps the starting symmetry unless such an order lowers it. All this is at 0 K, for perfectly ordered crystals, without zero-point energy, spin–orbit coupling, a Hubbard U or long-range dispersion forces."}, "notes": ["Its formula, as written here, counts as 2 formula units."], "structure": {"cell": {"a": 6.814, "b": 9.725, "c": 14.243, "beta": 124.7}, "sites": [["Sn", "2a", 0, 0.0594, 0], ["Sn", "2a", 0.5706, 0.2511, 0.5971], ["P", "2a", 0.195, 0.2714, 0.6809], ["P", "2a", 0.3761, 0.0687, 0.7703], ["S", "2a", 0.1076, 0.0721, 0.2121], ["S", "2a", 0.4674, 0.5984, 0.2192], ["S", "2a", 0.593, 0.0224, 0.7169], ["S", "2a", 0.5546, 0.096, 0.9427], ["S", "2a", 0.9906, 0.2209, 0.5098], ["S", "2a", 1.018, 0.3443, 0.7476]], "relaxed_in": "revPBE", "starting_structure": "a measured one from the Crystallography Open Database", "before_relaxation": {"space_group": "Pc", "cell": {"a": 6.513, "b": 7.488, "c": 11.31, "beta": 124}, "sites": [["Sn", "2a", 0, 0.1144, 0], ["Sn", "2a", 0.4363, 0.3755, 0.5009], ["P", "2a", 0.0682, 0.3608, 0.6566], ["P", "2a", 0.322, 0.1447, 0.7904], ["S", "2a", 0.0979, 0.052, 0.278], ["S", "2a", 0.2975, 0.4483, 0.1672], ["S", "2a", 0.4813, 0.0633, 0.6877], ["S", "2a", 0.5606, 0.2437, 0.9879], ["S", "2a", 0.8361, 0.2511, 0.4628], ["S", "2a", 0.8992, 0.4462, 0.7518]]}}, "values": {"volume_Å3_per_atom": 38.8, "density_g_per_cm3": 2.1, "formation_energy_eV_per_atom": -0.338, "band_gap_eV": 2.7, "least_direct_gap_eV": 2.7, "magnetic_order": "none"}, "measured": ["The calculation began from the structure of COD 7222638 (Zeitschrift für Naturforschung B 29, 312, 1974)."], "notes_on_the_results": {"notes": ["Relaxed Sn₂P₂S₆ (its formula unit is taken as SnPS₃): space group Pc, 20 atoms in the primitive cell, 38.80 Å³ per atom, 2.10 g/cm³", "Neighbours: Sn1 and Sn2 have 3 S at 2.66 to 2.75 Å [SnS₃ trigonal pyramid]. P1 and P2 have 3 S at 2.04 to 2.06 Å and 1 P at 2.29 Å. S1, S2, S3, S4, S5 and S6 have 1 P at 2.04 to 2.06 Å and 1 Sn at 2.66 to 2.75 Å (P–S–Sn 91 to 106°).", "The strongest bonds, judged by their lengths, form layers, and the shortest contact between those is S–S at 5.15 Å.", "DFT ends in this structure both from the starting structure and from a learned potential's guess.", "Formation energy: −0.338 eV per atom, from grey Sn (space group Fd-3m), black P (space group Cmce; measured enthalpies usually start from red P or else from white P, which lies higher) and orthorhombic S₈ (space group Fddd).", "Magnetism: no moments survive from a start with parallel spins.", "Band gap (revPBE): 2.70 eV, direct, at the zone-boundary point k = (0.5, 0, −1). Here k is in the reciprocal axes of the conventional cell."]}, "run_times": {"this_calculation": ["revPBE single point, 2 runs (20 atoms, 24 k-points, spin-polarised): 21 to 25 s each on 4 vCPUs (Intel Xeon).", "revPBE relaxation, 2 runs (20 atoms): 23 s (60 k-points, 2 steps) and 60 s (24 k-points, 17 steps) on 16 vCPUs (Intel Xeon).", "revPBE relaxation, 3 runs (20 atoms): from 13 s (12 k-points, 2 steps) to 60 s (18 k-points, 13 steps) on 4 vCPUs (Intel Xeon), summing to 89 s.", "revPBE single point with band energies (20 atoms, 12 k-points, bands at 48 k-points): 18 s on 16 vCPUs (AMD EPYC).", "revPBE single point with band energies (20 atoms, 12 k-points, bands at 17 k-points): 28 s on 4 vCPUs (Intel Xeon).", "Together these used 38 vCPU-minutes."]}}